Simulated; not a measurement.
{"film": "amorphous Ga–Zn oxide (Ga:Zn = 2:1)", "defect": "one H in an oxygen vacancy", "method": "Plane-wave PAW DFT in VASP 6.6.1, with the potentials In_d, Ga_d_GW, Zn, O and H, at 450 eV, in a periodic amorphous cell of about 72 metal atoms, made self-consistent at the one k-point (¼, ¼, ¼). Each run begins with a rough one in PBEsol, which in a charged cell gives a BRMIX warning, as it starts from neutral atoms. Every run is a single point at a structure that r²SCAN relaxed in our DFT code, in a cell that a learned potential had quenched. A defect's structure is a minimum from a search about one site. It needn't be the lowest there, nor its charge the stable one. The cell has one defect for about 100 O, and a uniform background cancels any charge. Its O are matched to the perfect film's by the least movement, which also names any vacant site, and a distance from the defect is from the nearest of that site and its H. r²SCAN and LAK are meta-GGAs, and HSE06 is a screened hybrid. A shift is a core electron's binding energy, as XPS sees it, less its element's mean in the perfect cell. An initial-state shift has no hole, and is that of the depth of r²SCAN's 1s level, for the metals too. A shift with the hole comes from the cost in total energy of taking an electron from one atom's O 1s, In 3d, Ga 2p or Zn 2p shell and out of the cell, while the valence electrons relax, without spin, and the atoms and the other core electrons are held. That cost less the 1s level's depth is set against its mean over eight O, or two atoms of that metal, drawn at random from the perfect cell, and the difference is added to the initial-state shift. A defect's cell is aligned with the perfect one on the levels of the half of the atoms that lie furthest from the defect. The atoms described are any hydroxyl's O, the nearest metal to any H on metal and, where electrons are trapped, the nearby metal or pair of metals whose spheres gain most s electrons in r²SCAN. Beside an H, those must also match the metals that hold the electrons in our DFT code. If that leaves no O or no metal, the most changed one is added, which is that within 4 Å whose 1s level the defect moves most, up or down. In, Ga and Zn count as bonded to O within 2.65, 2.35 and 2.5 Å, and to H within 2.45, 2.2 and 2.25, and H to O within 1.3.", "film's_making": "The film is modelled by 8 cubic, periodic and stoichiometric cells of 168 atoms, with no surface and no hydrogen of their own. A learned potential cooled each from a melt, at 10 K/ps from 1,900 to 700 K, at no pressure. r²SCAN relaxed the cells to zero pressure, though a cube keeps a shear stress of about 1 GPa, and aged them: it put a vacancy (neutral, and +2) or a proton at each O, or a hydride beside each metal atom, relaxed, undid that and relaxed again, and kept any form that was over 0.04 eV lower with no O–O or metal–metal bond. A wider search can still find lower ones. A sputtered or ALD film isn't made so, and its structure may differ.", "known_errors": "An initial-state shift can have the wrong sign beside a defect: in our first 450 or so defects, r²SCAN's hole added 0.4 to 1.0 eV at a hydroxyl, and took 0.3 to 1.0 eV from a metal with trapped electrons, 0.2 ± 0.1 from a hydride's metal and 0.1 ± 0.2 from an O beside a vacancy. Beside a charged defect that was alone, with no free carriers, the shifts would be roughly 0.2 eV higher for each positive charge and lower for each negative one, which can be 100% of them, and that isn't added. The few drawn atoms leave the zero of the shifts with a hole unsure by about 0.04 eV, or 8% of a shift of 0.5 eV. In five defects' cells, a cutoff of 600 eV or four k-points moved r²SCAN's shifts by at most 0.01 eV, or 2% of their mean size. Between gases, such shifts were within about 5% of those of PySCF with all electrons, though each metal had only two or three gases. No larger cell was tried, and no second code has repeated a film.", "lab_check": "Against hydroxyls' measured O 1s shifts in eight crystalline hydroxides and oxyhydroxides, r²SCAN's were 14% (0.16 eV) off on average, mostly too small, which passes our bar of 25%. LAK's and HSE06's were 12% off. In amorphous InGaZnO₄, ZnGa₂O₄ and ZnAl₂O₄, seven separations of O 1s from a metal's line, less the same in that metal's own oxide, were 92% (0.23 eV) off in r²SCAN, which misses that bar, though the sources themselves scatter by 0.1 to 0.3 eV. The shifts of metal–metal bonds in GaSe and InSe had the right sign and were 33% too small, but are too few for a test. No shift at a vacancy or a hydride was checked.", "series": "XPS shifts: single H atoms in oxygen vacancies in amorphous Ga–Zn oxide (Ga:Zn = 2:1)", "cell": {"name": "cell 7, site 140", "atoms_with_no_defect": "Ga48 Zn24 O96", "side_Å": 12.9, "film's_density_g/cm³": 5.08}, "charge": "−1", "hydrogen_is": "H on metal", "metals_about_the_vacant_site_in_the_perfect_film": "Ga3", "atoms_within_4_Å_of_the_defect_or_described_below,_by_their_numbers_in_this_cell,_xyz_in_Å": "the vacant site: 1.05 -0.60 0.81; H 167: 0.00 0.00 0.00; Ga 45: 2.04 0.17 0.04; Ga 14: -0.96 -1.10 0.54; Ga 18: 1.98 -0.74 2.28; O 76: -1.70 -1.25 -1.24; Ga 32: -1.37 0.38 -2.18; O 99: 1.69 2.00 -0.24; O 72: -1.62 1.84 -1.02; O 147: 0.64 -1.41 3.39; O 105: -1.69 -0.44 2.14; O 78: 2.16 -0.60 -1.73; O 141: -0.60 -2.89 0.90; O 104: 0.22 1.12 -2.68; Zn 57: 0.15 2.69 -1.35; O 101: 3.99 0.02 0.33; O 137: 3.45 -1.93 2.35; O 94: 2.48 0.83 3.22; Zn 70: -0.17 -3.18 2.96; Ga 17: 4.44 -1.73 0.84; Ga 25: 2.63 -2.38 -1.89; Ga 40: -0.80 -0.26 3.96; Ga 16: 1.92 0.71 -3.08; O 131: -3.80 0.41 0.43; Ga 12: -3.36 1.90 -0.59; O 144: 1.24 -3.55 -1.75", "about_this_form": ["Its H is bonded as at charge +1, and metals nearby trap the two further electrons. Except in Ga-rich films with no In, such forms nearly always lie over their site's form at +1 in HSE06, even with the Fermi level at the conduction edge."], "atoms": [{"line": "O 1s of atom 101", "is": "the most changed O within 4 Å", "neighbours_(and_how_many_O_each_metal_has)": "Ga at 1.79 Å (4 O), Ga at 1.88 Å (4 O), Ga at 1.98 Å (3 O)", "from_the_defect_Å": 3.05, "in_the_perfect_film": "Ga at 1.82 Å (4 O), Ga at 1.87 Å (4 O), Ga at 1.91 Å (4 O)", "moved_from_there_Å": 0.26, "initial-state_shift_in_r²SCAN_eV": -0.11, "of_which_the_change_from_the_perfect_film_eV": -0.75, "shift_with_the_hole_eV": {"r²SCAN": -0.14, "LAK": -0.16, "HSE06": -0.15}}, {"line": "Ga 2p of atom 14", "is": "the nearest metal to an H on metal", "neighbours": "O at 1.86, 1.88 and 1.94 Å; H at 1.56 Å; nearest metal Ga at 3.13 Å", "from_the_defect_Å": 1.56, "in_the_perfect_film": "O at 1.82, 1.86, 1.88 and 1.92 Å; nearest metal Ga at 3.15 Å", "moved_from_there_Å": 0.37, "initial-state_shift_in_r²SCAN_eV": 0.06, "of_which_the_change_from_the_perfect_film_eV": -0.07, "shift_with_the_hole_eV": {"r²SCAN": -0.18, "LAK": -0.15, "HSE06": -0.21}}, {"line": "Ga 2p of atom 18", "is": "a metal with a share of the trapped electrons", "neighbours": "O at 1.87, 1.89 and 1.91 Å; nearest metal Ga at 2.42 Å", "from_the_defect_Å": 1.74, "in_the_perfect_film": "O at 1.83, 1.83, 1.87 and 1.89 Å; nearest metal Ga at 3.09 Å", "moved_from_there_Å": 0.26, "s_electrons_gained_in_r²SCAN": 0.11, "initial-state_shift_in_r²SCAN_eV": -0.34, "of_which_the_change_from_the_perfect_film_eV": -0.4, "shift_with_the_hole_eV": {"r²SCAN": -0.77, "LAK": -0.8, "HSE06": -0.84}}, {"line": "Ga 2p of atom 45", "is": "a metal with a share of the trapped electrons", "neighbours": "O at 1.88, 1.93 and 1.98 Å; H at 2.05 Å; nearest metal Ga at 2.42 Å", "from_the_defect_Å": 1.47, "in_the_perfect_film": "O at 1.82, 1.85, 1.86 and 1.87 Å; nearest metal Ga at 2.94 Å", "moved_from_there_Å": 0.43, "s_electrons_gained_in_r²SCAN": 0.11, "initial-state_shift_in_r²SCAN_eV": 0.04, "of_which_the_change_from_the_perfect_film_eV": -0.4, "shift_with_the_hole_eV": {"r²SCAN": -0.4, "LAK": -0.41, "HSE06": -0.45}}], "other_atoms_within_4_Å": {"columns": "the atom (and its neighbours), its distance from the defect in Å, its initial-state shift in r²SCAN, and the change in that from the perfect film, in eV", "rows": ["O 76 (Ga3) 2.45 0.37 -0.33", "Ga 32 (4 O) 2.60 -0.18 -0.07", "O 99 (Ga2Zn) 2.63 -0.01 -0.22", "O 72 (Ga2Zn) 2.65 -0.35 -0.14", "O 147 (Ga2Zn2) 2.74 -0.09 -0.04", "O 105 (Ga3) 2.76 -0.23 -0.21", "O 78 (Ga3) 2.77 0.31 -0.23", "O 141 (GaZn3, was GaZn2) 2.82 -0.12 0.41", "O 104 (Ga2Zn) 2.92 -0.59 -0.15", "Zn 57 (4 O) 3.01 -0.25 -0.01", "O 137 (Ga2Zn) 3.14 -0.22 -0.34", "O 94 (Ga2Zn) 3.15 -0.18 -0.45", "Zn 70 (4 O) 3.57 0.10 -0.12", "Ga 17 (4 O) 3.57 0.07 -0.30", "Ga 25 (4 O) 3.60 -0.14 -0.09", "Ga 40 (5 O) 3.67 -0.47 -0.09", "Ga 16 (4 O) 3.70 -0.26 -0.10", "O 131 (Ga2Zn) 3.84 -0.69 -0.06", "Ga 12 (4 O) 3.90 -0.53 -0.02", "O 144 (Ga2Zn) 3.91 -0.23 -0.01"]}, "initial-state_shifts_in_r²SCAN_of_the_cell's_95_O": {"mean_change_from_the_perfect_film_of_the_13_within_4_Å_eV": -0.19, "greatest_eV": {"here": 1.2, "at_the_same_sites_in_the_perfect_film": 1.2}, "number_over_+0.8_eV": {"here": 3, "at_the_same_sites_in_the_perfect_film": 4}}, "rough_addition_to_the_shifts_beside_the_defect_if_it_were_alone,_with_no_background_or_free_carriers,_as_a_point_charge_in_the_film's_calculated_static_permittivity_eV": -0.25, "mean_seconds_for_one_hole_on_16_vCPUs,_with_the_last_two_starting_from_r²SCAN's_orbitals": {"the start in PBEsol": 280, "r²SCAN": 395, "LAK": 380, "HSE06": 3348}, "run_times": ["r²SCAN ground state, with core levels and field gradients, in VASP, 2 runs (168 atoms): 568 to 630 s each on 16 vCPUs (AMD EPYC).", "single points with a core hole in r²SCAN, then LAK, then HSE06, in VASP, 4 runs (168 atoms): 3,670 to 5,742 s each on 16 vCPUs (AMD EPYC, Intel Xeon).", "LAK ground state, with core levels and field gradients, in VASP (168 atoms): 795 s on 16 vCPUs (AMD EPYC).", "HSE06 ground state, with core levels and field gradients, in VASP (168 atoms): 3,650 s on 16 vCPUs (AMD EPYC)."]}